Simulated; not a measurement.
{"film": "amorphous In–Ga–Zn oxide (In:Ga:Zn = 5:1:6)", "defect": "none", "method": "Plane-wave PAW DFT in VASP 6.6.1, with the potentials In_d, Ga_d_GW, Zn, O and H, at 450 eV, in a periodic amorphous cell of about 72 metal atoms, made self-consistent at the one k-point (¼, ¼, ¼). Each run begins with a rough one in PBEsol, which in a charged cell gives a BRMIX warning, as it starts from neutral atoms. Every run is a single point at a structure that r²SCAN relaxed in our DFT code, in a cell that a learned potential had quenched. r²SCAN and LAK are meta-GGAs, and HSE06 is a screened hybrid. A shift is a core electron's binding energy, as XPS sees it, less its element's mean in the perfect cell. An initial-state shift has no hole, and is that of the depth of r²SCAN's 1s level, for the metals too. A shift with the hole comes from the cost in total energy of taking an electron from one atom's O 1s, In 3d, Ga 2p or Zn 2p shell and out of the cell, while the valence electrons relax, without spin, and the atoms and the other core electrons are held. That cost less the 1s level's depth is set against its mean over eight O, or two atoms of that metal, drawn at random from the perfect cell, and the difference is added to the initial-state shift. So a cell's drawn atoms of one element have the same mean shift in every method, and the methods' agreement on the metals is partly by construction. The crystals were relaxed in r²SCAN in VASP, and then run likewise. In, Ga and Zn count as bonded to O within 2.65, 2.35 and 2.5 Å, and to H within 2.45, 2.2 and 2.25, and H to O within 1.3.", "film's_making": "The film is modelled by 7 cubic, periodic and stoichiometric cells of 162 atoms, with no surface and no hydrogen of their own. A learned potential cooled each from a melt, at 10 K/ps from 1,900 to 700 K, at no pressure. 1 more of this film's cells was dropped for beginning to crystallise. r²SCAN relaxed the cells to zero pressure, though a cube keeps a shear stress of about 1 GPa, and aged them: it put a vacancy (neutral, and +2) or a proton at each O, or a hydride beside each metal atom, relaxed, undid that and relaxed again, and kept any form that was over 0.04 eV lower with no O–O or metal–metal bond. A wider search can still find lower ones. A sputtered or ALD film isn't made so, and its structure may differ.", "known_errors": "An initial-state shift can have the wrong sign beside a defect: in our first 450 or so defects, r²SCAN's hole added 0.4 to 1.0 eV at a hydroxyl, and took 0.3 to 1.0 eV from a metal with trapped electrons, 0.2 ± 0.1 from a hydride's metal and 0.1 ± 0.2 from an O beside a vacancy. Beside a charged defect that was alone, with no free carriers, the shifts would be roughly 0.2 eV higher for each positive charge and lower for each negative one, which can be 100% of them, and that isn't added. The few drawn atoms leave the zero of the shifts with a hole unsure by about 0.04 eV, or 8% of a shift of 0.5 eV. In five defects' cells, a cutoff of 600 eV or four k-points moved r²SCAN's shifts by at most 0.01 eV, or 2% of their mean size. Between gases, such shifts were within about 5% of those of PySCF with all electrons, though each metal had only two or three gases. No larger cell was tried, and no second code has repeated a film.", "lab_check": "Against hydroxyls' measured O 1s shifts in eight crystalline hydroxides and oxyhydroxides, r²SCAN's were 14% (0.16 eV) off on average, mostly too small, which passes our bar of 25%. LAK's and HSE06's were 12% off. In amorphous InGaZnO₄, ZnGa₂O₄ and ZnAl₂O₄, seven separations of O 1s from a metal's line, less the same in that metal's own oxide, were 92% (0.23 eV) off in r²SCAN, which misses that bar, though the sources themselves scatter by 0.1 to 0.3 eV. The shifts of metal–metal bonds in GaSe and InSe had the right sign and were 33% too small, but are too few for a test. No shift at a vacancy or a hydride was checked.", "series": "XPS shifts: perfect cells of amorphous In–Ga–Zn oxide (In:Ga:Zn = 5:1:6)", "cell": {"name": "cell 6", "atoms": "In30 Ga6 Zn36 O90", "side_Å": 12.75, "film's_density_g/cm³": 6.14}, "atoms": [{"line": "In 3d of atom 13", "neighbours": "O at 2.12, 2.15, 2.15, 2.18 and 2.34 Å; nearest metal Zn at 2.99 Å", "initial-state_shift_in_r²SCAN_eV": 0.01, "shift_with_the_hole_eV": {"r²SCAN": -0.04, "LAK": -0.04, "HSE06": -0.04}}, {"line": "In 3d of atom 25", "neighbours": "O at 2.13, 2.13, 2.16, 2.19, 2.23 and 2.24 Å; nearest metal Zn at 2.95 Å", "initial-state_shift_in_r²SCAN_eV": -0.39, "shift_with_the_hole_eV": {"r²SCAN": -0.33, "LAK": -0.34, "HSE06": -0.34}}, {"line": "Ga 2p of atom 30", "neighbours": "O at 1.79, 1.81, 1.89 and 1.92 Å; nearest metal Zn at 2.66 Å", "initial-state_shift_in_r²SCAN_eV": -0.23, "shift_with_the_hole_eV": {"r²SCAN": -0.19, "LAK": -0.21, "HSE06": -0.19}}, {"line": "Ga 2p of atom 35", "neighbours": "O at 1.82, 1.88, 1.90, 2.02 and 2.16 Å; nearest metal Zn at 2.91 Å", "initial-state_shift_in_r²SCAN_eV": 0.02, "shift_with_the_hole_eV": {"r²SCAN": -0.02, "LAK": 0.01, "HSE06": -0.01}}, {"line": "Zn 2p of atom 44", "neighbours": "O at 1.89, 1.94, 2.02 and 2.08 Å; nearest metal In at 2.90 Å", "initial-state_shift_in_r²SCAN_eV": 0.12, "shift_with_the_hole_eV": {"r²SCAN": 0.15, "LAK": 0.14, "HSE06": 0.16}}, {"line": "Zn 2p of atom 62", "neighbours": "O at 1.94, 1.99, 2.01 and 2.05 Å; nearest metal Zn at 2.72 Å", "initial-state_shift_in_r²SCAN_eV": 0.13, "shift_with_the_hole_eV": {"r²SCAN": 0.11, "LAK": 0.12, "HSE06": 0.1}}, {"line": "O 1s of atom 74", "neighbours_(and_how_many_O_each_metal_has)": "In at 2.08 Å (5 O), In at 2.17 Å (5 O), In at 2.18 Å (5 O), In at 2.32 Å (6 O)", "initial-state_shift_in_r²SCAN_eV": 0.42, "shift_with_the_hole_eV": {"r²SCAN": 0.25, "LAK": 0.26, "HSE06": 0.33}}, {"line": "O 1s of atom 77", "neighbours_(and_how_many_O_each_metal_has)": "Zn at 1.90 Å (4 O), Zn at 1.90 Å (4 O), Zn at 2.00 Å (4 O), Zn at 2.05 Å (4 O)", "initial-state_shift_in_r²SCAN_eV": -0.05, "shift_with_the_hole_eV": {"r²SCAN": 0.08, "LAK": 0.02, "HSE06": 0.03}}, {"line": "O 1s of atom 110", "neighbours_(and_how_many_O_each_metal_has)": "Zn at 2.00 Å (4 O), Zn at 2.03 Å (4 O), In at 2.18 Å (6 O), In at 2.40 Å (6 O)", "initial-state_shift_in_r²SCAN_eV": 0.02, "shift_with_the_hole_eV": {"r²SCAN": -0.2, "LAK": -0.19, "HSE06": -0.22}}, {"line": "O 1s of atom 112", "neighbours_(and_how_many_O_each_metal_has)": "Zn at 1.93 Å (4 O), Zn at 1.94 Å (4 O), Ga at 2.02 Å (5 O), In at 2.25 Å (6 O)", "initial-state_shift_in_r²SCAN_eV": -0.29, "shift_with_the_hole_eV": {"r²SCAN": -0.15, "LAK": -0.17, "HSE06": -0.17}}, {"line": "O 1s of atom 132", "neighbours_(and_how_many_O_each_metal_has)": "Ga at 1.89 Å (4 O), Zn at 1.96 Å (4 O), In at 2.24 Å (5 O), Zn at 2.27 Å (5 O)", "initial-state_shift_in_r²SCAN_eV": 0.37, "shift_with_the_hole_eV": {"r²SCAN": 0.4, "LAK": 0.42, "HSE06": 0.41}}, {"line": "O 1s of atom 136", "neighbours_(and_how_many_O_each_metal_has)": "In at 2.02 Å (5 O), In at 2.08 Å (5 O), In at 2.17 Å (6 O), In at 2.58 Å (6 O)", "initial-state_shift_in_r²SCAN_eV": -0.13, "shift_with_the_hole_eV": {"r²SCAN": -0.17, "LAK": -0.15, "HSE06": -0.14}}, {"line": "O 1s of atom 150", "neighbours_(and_how_many_O_each_metal_has)": "Zn at 2.00 Å (4 O), Zn at 2.01 Å (4 O), In at 2.14 Å (6 O), In at 2.34 Å (6 O)", "initial-state_shift_in_r²SCAN_eV": 0.04, "shift_with_the_hole_eV": {"r²SCAN": -0.04, "LAK": -0.02, "HSE06": -0.05}}, {"line": "O 1s of atom 152", "neighbours_(and_how_many_O_each_metal_has)": "Ga at 1.82 Å (5 O), Zn at 1.94 Å (4 O), In at 2.10 Å (6 O)", "initial-state_shift_in_r²SCAN_eV": -0.21, "shift_with_the_hole_eV": {"r²SCAN": 0.0, "LAK": 0.01, "HSE06": -0.01}}], "initial-state_shifts_of_all_its_atoms_in_r²SCAN_eV": {"In": {"atoms": 30, "standard_deviation": 0.29, "least": -0.57, "most": 0.62, "mean_by_neighbours,_where_three_or_more_have_them": {"the 17 with 5 O": 0.12, "the 13 with 6 O": -0.16}}, "Ga": {"atoms": 6, "standard_deviation": 0.14, "least": -0.23, "most": 0.25, "mean_by_neighbours,_where_three_or_more_have_them": {"the 5 with 4 O": -0.01}}, "Zn": {"atoms": 36, "standard_deviation": 0.19, "least": -0.49, "most": 0.45, "mean_by_neighbours,_where_three_or_more_have_them": {"the 31 with 4 O": 0.01, "the 5 with 5 O": -0.06}}, "O": {"atoms": 90, "standard_deviation": 0.31, "least": -0.68, "most": 0.93, "mean_by_neighbours,_where_three_or_more_have_them": {"the 5 with GaZn2": -0.16, "the 4 with In2GaZn": 0.46, "the 3 with In2Zn": -0.15, "the 19 with In2Zn2": 0.01, "the 6 with In3": -0.49, "the 9 with In3Zn": 0.01, "the 7 with In4": 0.08, "the 4 with InGaZn": -0.15, "the 5 with InGaZn2": 0.27, "the 4 with InZn2": -0.39, "the 11 with InZn3": -0.01, "the 6 with Zn4": 0.05}}}, "mean_binding_energy_of_O_1s_less_a_metal_line's,_less_the_same_in_its_crystalline_oxide_eV": {"In 3d, against In₂O₃": {"r²SCAN": 0.01, "LAK": -0.02, "HSE06": -0.01}, "Ga 2p, against β-Ga₂O₃": {"r²SCAN": -0.4, "LAK": -0.39, "HSE06": -0.4}, "Zn 2p, against ZnO": {"r²SCAN": -0.39, "LAK": -0.38, "HSE06": -0.37}}, "mean_seconds_for_one_hole_on_16_vCPUs,_with_the_last_two_starting_from_r²SCAN's_orbitals": {"the start in PBEsol": 234, "r²SCAN": 410, "LAK": 488, "HSE06": 2558}, "run_times": ["r²SCAN ground state, with core levels and field gradients, in VASP (162 atoms): 634 s on 16 vCPUs (Intel Xeon).", "single points with a core hole in r²SCAN, then LAK, then HSE06, in VASP, 14 runs (162 atoms): 2,435 to 5,529 s each on 16 vCPUs (AMD EPYC, Intel Xeon).", "LAK ground state, with core levels and field gradients, in VASP (162 atoms): 693 s on 16 vCPUs (AMD EPYC).", "HSE06 ground state, with core levels and field gradients, in VASP (162 atoms): 3,844 s on 16 vCPUs (AMD EPYC)."]}